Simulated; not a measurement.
{"formula": "Ca3PtSn3Ge2", "space_group": "P-62m", "property": "Bader charges", "method": {"name": "r²SCAN, with Bader's analysis of the density", "program": "our DFT code", "known_error": "In our tests on over 100 crystals, our DFT code's and VASP's mean charges of an element differed by 0.01 e in the median, and by about 0.3 e at most, in perchlorates, where our DFT code's match a calculation with all the electrons."}, "notes": ["A Bader charge is not an oxidation state: in a salt it's usually smaller, and in an alloy it also counts how the atoms share the space.", "Our own script averages the atoms' charges, and gives any maximum of the density on a bond between two like atoms of a non-metal or metalloid to those atoms.", "Electrons between the atoms, as in an electride, count as an atom's unless the density has a maximum there.", "The values leave out spin–orbit coupling."], "structure": {"cell": {"a": 7.512, "c": 4.373}, "sites": [["Ca", "3f", 0.4093, 0, 0], ["Pt", "1a", 0, 0, 0], ["Sn", "3g", 0.7566, 0, 0.5], ["Ge", "2d", "1/3", "2/3", 0.5]], "relaxed_in": "r²SCAN", "starting_structure": "a calculated one from the Alexandria database"}, "values": {"mean_charges_e": {"Ca": 1.38, "Pt": -1.4, "Sn": -0.08, "Ge": -1.26}, "mean_basin_volumes_Å3": {"Ca": 14.4, "Pt": 26.8, "Sn": 27.0, "Ge": 31.4}}, "ground_state": {"method": "r²SCAN", "program": "our DFT code", "energy_above_hull_meV_per_atom": 41, "magnetic_order": "none"}, "run_times": {"this_property": ["Our DFT code, r²SCAN single point with Bader charges (9 atoms, 539 k-points): 23 s on 4 vCPUs (AMD EPYC)."]}}